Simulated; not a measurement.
{"series": "the reactions of one O vacancy (at O102, a vacancy of O) in a stack of amorphous HfO₂ on amorphous InGa₃Zn₂O₈, by the reagent", "what_changes": "the reagent", "about": "These values are gathered from the members' own records, and the series may have further members that aren't given here. A pair of members is compared in the methods that have both. The methods disagree on it if two put it in opposite orders, each by more than any stated margin, and it's otherwise too close to tell if one is within that margin. Signs are counted likewise. A percentage is null where the mean size is within the margin. Agreement between methods doesn't show that they're right.", "quantities": [{"quantity": "the barrier from the start, in eV", "methods_and_checks": [{"for": ["H that leaves", "a proton that strips its H"], "about": "Plane-wave PAW DFT, with waves that fade out about a cutoff of 510 eV and end at 561, the one k-point (¼, ¼, ¼) and 0.01 eV of Gaussian smearing. A learned potential proposed each route, and r²SCAN and HSE06 each relaxed its ends and its elastic band, unless a member's note says otherwise. The other hybrids are single points on HSE06's path, and the other functionals on r²SCAN's. Each member has its own lowest route, so the partner atoms can differ, as well as what the series changes. A route has a start and an end. Each is this route's own local minimum, with the reactants or the products side by side, and their lowest form can lie well under it. Against 10 measured activation energies of H₂'s reaction with dangling bonds and of the H's loss, with zero-point terms, HSE06 was 0.35 eV off on average (16% of their size). That missed our marks, but beat predicting no change between like cases. The others' mean misses were: HISS 0.36 eV (17%), r²SCAN 0.39 eV (18%). At the Si and Ge of a channel, its barriers counted from H₂ in the gas were on average 0.33 eV too low (21%), and its energies to free an H atom 0.48 eV too high (18%). Some of the measured barriers count from H₂ dissolved in the oxide, which could move that first error by 0.1 eV (6%) either way. Those are all in Si, SiGe, SiC or SiO₂, and no other material's, passivant's or step's energy was checked."}, {"for": ["H₂"], "about": "Plane-wave PAW DFT, with waves that fade out about a cutoff of 510 eV and end at 561, the one k-point (¼, ¼, ¼) and 0.01 eV of Gaussian smearing. A learned potential proposed each route, and r²SCAN and HSE06 each relaxed its ends and its elastic band, unless a member's note says otherwise. The other hybrids are single points on HSE06's path, and the other functionals on r²SCAN's. Each member has its own lowest route, so the partner atoms can differ, as well as what the series changes. A route has a start and an end. Each is this route's own local minimum, with the reactants or the products side by side, and their lowest form can lie well under it. A site alone was relaxed once from the clean stack's structure, with no search for lower forms. Against 10 measured activation energies of H₂'s reaction with dangling bonds and of the H's loss, with zero-point terms, HSE06 was 0.35 eV off on average (16% of their size). That missed our marks, but beat predicting no change between like cases. The others' mean misses were: HISS 0.36 eV (17%), r²SCAN 0.39 eV (18%). At the Si and Ge of a channel, its barriers counted from H₂ in the gas were on average 0.33 eV too low (21%), and its energies to free an H atom 0.48 eV too high (18%). Some of the measured barriers count from H₂ dissolved in the oxide, which could move that first error by 0.1 eV (6%) either way. Those are all in Si, SiGe, SiC or SiO₂, and no other material's, passivant's or step's energy was checked."}], "members": [{"member": "H that leaves", "note": "The step is H in the O vacancy → the vacancy + H on a nearby anion, in a cell of charge +1. In r²SCAN another route's end, with the products placed otherwise, lies 0.22 eV under this one's, so the barrier from there is that much higher. The two paths differ in whether In39–O125 changes, so some of the functionals' spread may come from that.", "HSE06": 1.48, "HISS": 1.7, "r²SCAN": 1.48}, {"member": "H₂", "note": "The step is the O vacancy + H₂ → 2 H on its cations. In HSE06 and r²SCAN the start's H₂ is stretched, so it is bound to the site and not free.", "HSE06": 0.42, "HISS": 0.45, "r²SCAN": 0.38, "r²SCAN+rVV10": 0.38, "RPBE": 0.44}, {"member": "a proton that strips its H", "note": "The step is H in the O vacancy + H on a nearby anion → the vacancy + H₂, in a cell of charge +2. In r²SCAN another route's start, with the reactants placed otherwise, lies 0.49 eV under this one's, so the barrier from there is that much higher.", "HSE06": 0.58, "HISS": 0.59, "r²SCAN": 0.5}], "agreement": {"margin": 0.05, "all methods": {"on_each_member's_sign": {"agree": 3, "disagree": 0}, "on_each_pair's_order": {"agree": 3, "disagree": 0}}, "HISS against HSE06": {"on_each_member's_sign": {"agree": 3, "disagree": 0}, "on_each_pair's_order": {"agree": 3, "disagree": 0}, "mean_difference": 0.0867, "mean_absolute_difference_as_percent_of_the_mean_size": 10.5, "mean_absolute_difference_in_changes_between_members_as_percent_of_their_mean_size": 19.8}, "r²SCAN against HSE06": {"on_each_member's_sign": {"agree": 3, "disagree": 0}, "on_each_pair's_order": {"agree": 3, "disagree": 0}, "mean_difference": -0.04, "mean_absolute_difference_as_percent_of_the_mean_size": 4.8, "mean_absolute_difference_in_changes_between_members_as_percent_of_their_mean_size": 7.5}}}, {"quantity": "the reverse barrier, in eV", "methods_and_checks": [{"for": ["H that leaves", "a proton that strips its H"], "about": "Plane-wave PAW DFT, with waves that fade out about a cutoff of 510 eV and end at 561, the one k-point (¼, ¼, ¼) and 0.01 eV of Gaussian smearing. A learned potential proposed each route, and r²SCAN and HSE06 each relaxed its ends and its elastic band, unless a member's note says otherwise. The other hybrids are single points on HSE06's path, and the other functionals on r²SCAN's. Each member has its own lowest route, so the partner atoms can differ, as well as what the series changes. A route has a start and an end. Each is this route's own local minimum, with the reactants or the products side by side, and their lowest form can lie well under it. Against 10 measured activation energies of H₂'s reaction with dangling bonds and of the H's loss, with zero-point terms, HSE06 was 0.35 eV off on average (16% of their size). That missed our marks, but beat predicting no change between like cases. The others' mean misses were: HISS 0.36 eV (17%), r²SCAN 0.39 eV (18%). At the Si and Ge of a channel, its barriers counted from H₂ in the gas were on average 0.33 eV too low (21%), and its energies to free an H atom 0.48 eV too high (18%). Some of the measured barriers count from H₂ dissolved in the oxide, which could move that first error by 0.1 eV (6%) either way. Those are all in Si, SiGe, SiC or SiO₂, and no other material's, passivant's or step's energy was checked."}, {"for": ["H₂"], "about": "Plane-wave PAW DFT, with waves that fade out about a cutoff of 510 eV and end at 561, the one k-point (¼, ¼, ¼) and 0.01 eV of Gaussian smearing. A learned potential proposed each route, and r²SCAN and HSE06 each relaxed its ends and its elastic band, unless a member's note says otherwise. The other hybrids are single points on HSE06's path, and the other functionals on r²SCAN's. Each member has its own lowest route, so the partner atoms can differ, as well as what the series changes. A route has a start and an end. Each is this route's own local minimum, with the reactants or the products side by side, and their lowest form can lie well under it. A site alone was relaxed once from the clean stack's structure, with no search for lower forms. Against 10 measured activation energies of H₂'s reaction with dangling bonds and of the H's loss, with zero-point terms, HSE06 was 0.35 eV off on average (16% of their size). That missed our marks, but beat predicting no change between like cases. The others' mean misses were: HISS 0.36 eV (17%), r²SCAN 0.39 eV (18%). At the Si and Ge of a channel, its barriers counted from H₂ in the gas were on average 0.33 eV too low (21%), and its energies to free an H atom 0.48 eV too high (18%). Some of the measured barriers count from H₂ dissolved in the oxide, which could move that first error by 0.1 eV (6%) either way. Those are all in Si, SiGe, SiC or SiO₂, and no other material's, passivant's or step's energy was checked."}], "members": [{"member": "H that leaves", "note": "The step is H in the O vacancy → the vacancy + H on a nearby anion, in a cell of charge +1. In r²SCAN another route's end, with the products placed otherwise, lies 0.22 eV under this one's, so the barrier from there is that much higher. The two paths differ in whether In39–O125 changes, so some of the functionals' spread may come from that.", "HSE06": 0.44, "HISS": 0.46, "r²SCAN": 0.34}, {"member": "H₂", "note": "The step is the O vacancy + H₂ → 2 H on its cations. In HSE06 and r²SCAN the start's H₂ is stretched, so it is bound to the site and not free.", "HSE06": 1.2, "HISS": 1.35, "r²SCAN": 1.17, "r²SCAN+rVV10": 1.17, "RPBE": 1.01}, {"member": "a proton that strips its H", "note": "The step is H in the O vacancy + H on a nearby anion → the vacancy + H₂, in a cell of charge +2. In r²SCAN another route's start, with the reactants placed otherwise, lies 0.49 eV under this one's, so the barrier from there is that much higher.", "HSE06": 0.21, "HISS": 0.25, "r²SCAN": 0.22}], "agreement": {"margin": 0.05, "all methods": {"on_each_member's_sign": {"agree": 3, "disagree": 0}, "on_each_pair's_order": {"agree": 3, "disagree": 0}}, "HISS against HSE06": {"on_each_member's_sign": {"agree": 3, "disagree": 0}, "on_each_pair's_order": {"agree": 3, "disagree": 0}, "mean_difference": 0.07, "mean_absolute_difference_as_percent_of_the_mean_size": 11.4, "mean_absolute_difference_in_changes_between_members_as_percent_of_their_mean_size": 13.1}, "r²SCAN against HSE06": {"on_each_member's_sign": {"agree": 3, "disagree": 0}, "on_each_pair's_order": {"agree": 3, "disagree": 0}, "mean_difference": -0.04, "mean_absolute_difference_as_percent_of_the_mean_size": 7.6, "mean_absolute_difference_in_changes_between_members_as_percent_of_their_mean_size": 11.1}}}, {"quantity": "the reaction energy, in eV", "methods_and_checks": [{"for": ["H that leaves", "a proton that strips its H"], "about": "Plane-wave PAW DFT, with waves that fade out about a cutoff of 510 eV and end at 561, the one k-point (¼, ¼, ¼) and 0.01 eV of Gaussian smearing. A learned potential proposed each route, and r²SCAN and HSE06 each relaxed its ends and its elastic band, unless a member's note says otherwise. The other hybrids are single points on HSE06's path, and the other functionals on r²SCAN's. Each member has its own lowest route, so the partner atoms can differ, as well as what the series changes. A route has a start and an end. Each is this route's own local minimum, with the reactants or the products side by side, and their lowest form can lie well under it. Against 10 measured activation energies of H₂'s reaction with dangling bonds and of the H's loss, with zero-point terms, HSE06 was 0.35 eV off on average (16% of their size). That missed our marks, but beat predicting no change between like cases. The others' mean misses were: HISS 0.36 eV (17%), r²SCAN 0.39 eV (18%). At the Si and Ge of a channel, its barriers counted from H₂ in the gas were on average 0.33 eV too low (21%), and its energies to free an H atom 0.48 eV too high (18%). Some of the measured barriers count from H₂ dissolved in the oxide, which could move that first error by 0.1 eV (6%) either way. Those are all in Si, SiGe, SiC or SiO₂, and no other material's, passivant's or step's energy was checked."}, {"for": ["H₂"], "about": "Plane-wave PAW DFT, with waves that fade out about a cutoff of 510 eV and end at 561, the one k-point (¼, ¼, ¼) and 0.01 eV of Gaussian smearing. A learned potential proposed each route, and r²SCAN and HSE06 each relaxed its ends and its elastic band, unless a member's note says otherwise. The other hybrids are single points on HSE06's path, and the other functionals on r²SCAN's. Each member has its own lowest route, so the partner atoms can differ, as well as what the series changes. A route has a start and an end. Each is this route's own local minimum, with the reactants or the products side by side, and their lowest form can lie well under it. A site alone was relaxed once from the clean stack's structure, with no search for lower forms. Against 10 measured activation energies of H₂'s reaction with dangling bonds and of the H's loss, with zero-point terms, HSE06 was 0.35 eV off on average (16% of their size). That missed our marks, but beat predicting no change between like cases. The others' mean misses were: HISS 0.36 eV (17%), r²SCAN 0.39 eV (18%). At the Si and Ge of a channel, its barriers counted from H₂ in the gas were on average 0.33 eV too low (21%), and its energies to free an H atom 0.48 eV too high (18%). Some of the measured barriers count from H₂ dissolved in the oxide, which could move that first error by 0.1 eV (6%) either way. Those are all in Si, SiGe, SiC or SiO₂, and no other material's, passivant's or step's energy was checked."}], "members": [{"member": "H that leaves", "note": "The step is H in the O vacancy → the vacancy + H on a nearby anion, in a cell of charge +1. In r²SCAN another route's end, with the products placed otherwise, lies 0.22 eV under this one's, so the barrier from there is that much higher. The two paths differ in whether In39–O125 changes, so some of the functionals' spread may come from that.", "HSE06": 1.04, "HISS": 1.24, "r²SCAN": 1.14}, {"member": "H₂", "note": "The step is the O vacancy + H₂ → 2 H on its cations. In HSE06 and r²SCAN the start's H₂ is stretched, so it is bound to the site and not free.", "HSE06": -0.78, "HISS": -0.9, "r²SCAN": -0.79, "r²SCAN+rVV10": -0.78, "RPBE": -0.56}, {"member": "a proton that strips its H", "note": "The step is H in the O vacancy + H on a nearby anion → the vacancy + H₂, in a cell of charge +2. In r²SCAN another route's start, with the reactants placed otherwise, lies 0.49 eV under this one's, so the barrier from there is that much higher.", "HSE06": 0.37, "HISS": 0.34, "r²SCAN": 0.28}], "agreement": {"margin": 0.05, "all methods": {"on_each_member's_sign": {"agree": 3, "disagree": 0}, "on_each_pair's_order": {"agree": 3, "disagree": 0}}, "HISS against HSE06": {"on_each_member's_sign": {"agree": 3, "disagree": 0}, "on_each_pair's_order": {"agree": 3, "disagree": 0}, "mean_difference": 0.0167, "mean_absolute_difference_as_percent_of_the_mean_size": 16.0, "mean_absolute_difference_in_changes_between_members_as_percent_of_their_mean_size": 17.6}, "r²SCAN against HSE06": {"on_each_member's_sign": {"agree": 3, "disagree": 0}, "on_each_pair's_order": {"agree": 3, "disagree": 0}, "mean_difference": 0.0, "mean_absolute_difference_as_percent_of_the_mean_size": 9.1, "mean_absolute_difference_in_changes_between_members_as_percent_of_their_mean_size": 10.4}}}]}